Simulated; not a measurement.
{"series": "Co(CH2CHCH2)(CO)3* → Co(CH2CHCH2)(CO)2* + CO*, on the clean faces of conductors", "what_changes": "the face", "about": "These values are gathered from the members' own records, and the series may have further members that aren't given here. A pair of members is compared in the methods that have both. The methods disagree on it if two put it in opposite orders, each by more than any stated margin, and it's otherwise too close to tell if one is within that margin. Signs are counted likewise. A percentage is null where the mean size is within the margin. Agreement between methods doesn't show that they're right.", "quantities": [{"quantity": "the reaction's energy, in eV", "methods_and_checks": ["Plane-wave PAW DFT. rev-vdW-DF2 made the structures and vibrations, from starts that learned potentials proposed, and r²SCAN+rVV10, optB88-vdW and RPBE are single points on those structures. optB88-vdW is close kin to rev-vdW-DF2, so their agreement shows little, and RPBE has no dispersion, so it binds large fragments too weakly. A star marks what is adsorbed. Each fragment is alone in its cell on a clean face, where a film that grows is crowded and rough. Energies are electronic, with no zero-point energy unless they say so. Against 9 binding energies of H, O and small molecules on Ru, Rh and Ir, derived from measurements, the mean absolute error was 0.33 eV (29% of the mean size) in rev-vdW-DF2, 0.49 (43%) in r²SCAN+rVV10, 0.33 (29%) in optB88-vdW and 0.29 (25%) in RPBE. In rev-vdW-DF2, all of them were too strong. RPBE's error is mostly that of NH₃ and two alkanes, which it binds too weakly or not at all. In rev-vdW-DF2, 7 differences between them of over 0.2 eV (0.61 on average) were 25% off, and 100% had the right sign. So rev-vdW-DF2 missed our pass mark (0.2 eV and 25%, with differences under 50% off and 85% right in sign). Trends between faces are barely tested. No measured case had a halogen, a precursor or a large ligand, or was on Mo or a compound. In all 26 whole reactions that were checked against tabulated enthalpies (of metal halides, carbonyls and RuO₄), all four methods put the way from the gaseous precursor to the film too far uphill, by a mean 1.6 to 1.9 eV a molecule (47% to 57% of the mean size). Their spread doesn't show this error, and how it's shared among the steps is unknown."], "members": [{"member": "Co(0001)", "note": "Co(CH2CHCH2)(CO)3* has a ligand that touches its Co only by another atom than the usual C, which is 2.51 Å away. Co(CH2CHCH2)(CO)3* changes the cell's moment by -3.0 μB in rev-vdW-DF2, but by +0.1 in r²SCAN+rVV10, so their magnetic states may differ. Co(CH2CHCH2)(CO)2* changes the cell's moment by -2.1 μB in rev-vdW-DF2, but by +0.0 in r²SCAN+rVV10, so their magnetic states may differ.", "rev-vdW-DF2": -0.52, "r²SCAN+rVV10": -0.36, "optB88-vdW": -0.48, "RPBE": -0.55}, {"member": "CoAl(110)", "note": "Co(CH2CHCH2)(CO)3* is taken as it lands from the gas, with no full bond from its Co to the slab. A form with one may be much lower, and may be the one in which it lands on another face. Co(CH2CHCH2)(CO)2* has a moment, but r²SCAN+rVV10 would make the whole slab a magnet. So that method ran without spin, and its energy includes rev-vdW-DF2's change with spin, of -0.03 eV.", "rev-vdW-DF2": -3.63, "r²SCAN+rVV10": -3.99, "optB88-vdW": -3.47, "RPBE": -3.02}, {"member": "CoSi(100)", "note": "Co(CH2CHCH2)(CO)3* has a moment, but r²SCAN+rVV10 would make the whole slab a magnet. So that method ran without spin, and its energy includes rev-vdW-DF2's change with spin, of -0.00 eV.", "rev-vdW-DF2": -1.94, "r²SCAN+rVV10": -1.96, "optB88-vdW": -1.92, "RPBE": -2.08}, {"member": "CoSi₂(110)", "note": "Co(CH2CHCH2)(CO)3* is taken as it lands from the gas, with no full bond from its Co to the slab. A form with one may be much lower, and may be the one in which it lands on another face. ", "rev-vdW-DF2": -2.67, "r²SCAN+rVV10": -2.95, "optB88-vdW": -2.52, "RPBE": -2.1}, {"member": "CoSi₂(111)", "note": "Co(CH2CHCH2)(CO)3* is taken as it lands from the gas, with no full bond from its Co to the slab. A form with one may be much lower, and may be the one in which it lands on another face. ", "rev-vdW-DF2": -1.67, "r²SCAN+rVV10": -2.16, "optB88-vdW": -1.42, "RPBE": -1.01}], "agreement": {"margin": 0.05, "all methods but RPBE": {"on_each_member's_sign": {"agree": 5, "disagree": 0}, "on_each_pair's_order": {"agree": 9, "disagree": 1}}, "all methods": {"on_each_member's_sign": {"agree": 5, "disagree": 0}, "on_each_pair's_order": {"agree": 8, "disagree": 1, "too_close_to_tell": 1}}, "r²SCAN+rVV10 against rev-vdW-DF2": {"on_each_member's_sign": {"agree": 5, "disagree": 0}, "on_each_pair's_order": {"agree": 9, "disagree": 1}, "mean_difference": -0.198, "mean_absolute_difference_as_percent_of_the_mean_size": 12.6, "mean_absolute_difference_in_changes_between_members_as_percent_of_their_mean_size": 22.7}, "optB88-vdW against rev-vdW-DF2": {"on_each_member's_sign": {"agree": 5, "disagree": 0}, "on_each_pair's_order": {"agree": 10, "disagree": 0}, "mean_difference": 0.124, "mean_absolute_difference_as_percent_of_the_mean_size": 5.9, "mean_absolute_difference_in_changes_between_members_as_percent_of_their_mean_size": 8.0}, "RPBE against rev-vdW-DF2": {"on_each_member's_sign": {"agree": 5, "disagree": 0}, "on_each_pair's_order": {"agree": 9, "disagree": 0, "too_close_to_tell": 1}, "mean_difference": 0.334, "mean_absolute_difference_as_percent_of_the_mean_size": 19.3, "mean_absolute_difference_in_changes_between_members_as_percent_of_their_mean_size": 31.0}}}, {"quantity": "the barrier, as the rise from the reactants to the highest of them, the top and the products, in eV", "methods_and_checks": ["Plane-wave PAW DFT. rev-vdW-DF2 made the structures and vibrations, from starts that learned potentials proposed, and r²SCAN+rVV10, optB88-vdW and RPBE are single points on those structures. optB88-vdW is close kin to rev-vdW-DF2, so their agreement shows little, and RPBE has no dispersion, so it binds large fragments too weakly. A star marks what is adsorbed. Each fragment is alone in its cell on a clean face, where a film that grows is crowded and rough. Energies are electronic, with no zero-point energy unless they say so. Against 15 barriers of small molecules on Ru, Rh, Ir and NiAl, derived from measurements (three are those of functionals that match molecular beams, one of them RPBE), the mean absolute error was 0.41 eV (46% of the mean size) in rev-vdW-DF2, 0.50 (55%) in r²SCAN+rVV10, 0.35 (39%) in optB88-vdW and 0.16 (18%) in RPBE. On average rev-vdW-DF2 put the 7 from the gas 0.56 eV (77%) too low, the 5 splittings on the surface 0.29 eV (31%) too low and the 3 recombinations 0.28 eV (22%) too high. In rev-vdW-DF2, 29 differences between them of over 0.2 eV (0.87 on average) were 58% off, and 86% had the right sign. So rev-vdW-DF2 missed our pass mark (0.2 eV and 25%, with differences under 50% off and 85% right in sign). RPBE met it. Trends between faces are barely tested. No measured case had a halogen, a precursor or a large ligand, or was on Mo or a silicide. In all 26 whole reactions that were checked against tabulated enthalpies (of metal halides, carbonyls and RuO₄), all four methods put the way from the gaseous precursor to the film too far uphill, by a mean 1.6 to 1.9 eV a molecule (47% to 57% of the mean size). Their spread doesn't show this error, and how it's shared among the steps is unknown."]}]}